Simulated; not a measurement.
{"film": "amorphous Ta₂O₅", "guest": "Fe", "charge": "+3", "method": "Plane-wave PAW DFT in our DFT code, at Γ, in fixed periodic cells with one added atom of the guest. Many starts were proposed by a learned potential, and r²SCAN found every structure here, with a cutoff of 330 eV, coarse grids and a held total spin. Energies are single points at those structures, with a free spin and the program's search for lower electronic states, in r²SCAN, r²SCAN+rVV10 and PBEsol at 570 eV, and in HSE06 and DD-PBE0 at 510 eV. (The cutoffs are smooth, and the program's warnings quote their upper ends, 10% higher.) Another method may prefer another site, spin or path than r²SCAN's. DD-PBE0 is PBE0 with 1/ε∞ of exact exchange, here 0.23. A full shell with a wide gap was tested for a magnetic state only in r²SCAN. There is no spin–orbit coupling, and no thermal or zero-point term. A cell's highest filled and lowest empty Kohn–Sham levels are given where they lie at the guest, shifted for its images, which can put them outside the gap.", "cells": "The film is modelled by 6 periodic cells, with no surface, which were chosen from 8 for a low energy and a wide gap. First the learned potential PET-MAD-S 1.6 quenched them from the melt at a median rate of about 70 K/ps, with springs to keep hot anions from pairing. r²SCAN, in an earlier build of our DFT code, then aged each by keeping whichever of over 100 local disturbances lowered it, and r²SCAN+rVV10 relaxed it to zero stress. This record uses 3 of them.", "check_against_measurements": "This film and charge haven't been checked. In the method's main check, which it missed, singly charged ions' barriers in SiO₂ and As₂Se₃ were about a quarter too low. Six looser comparisons were from 56% too low to 31% too high, and four disputed or doubtful measurements were missed by factors of 2 to 9.", "known_errors": "Cells' barriers scatter by a median 21% of their mean. A missed chain leaves a barrier too high, and a missed site too low. Searched twice as hard from another seed, 11 barriers under 2.8 eV moved by a mean of 7% (37% at worst). Higher ones are usually too high: 11 moved by a mean of 12% (39% at worst), mostly downwards. The RPA, at r²SCAN's structures, differed from 113 full shells' barriers by a mean of 4%, and VASP's r²SCAN from 14 barriers by 1%. In cells four times as large, 9 barriers at charge +1 moved by a mean of 1.4%, and 3 other saddles weren't found again. Real films have rarer and deeper traps, and other defects, than a few small cells do.", "film_alone": {"atoms_in_a_cell": {"O": 75, "Ta": 30}, "density_g_per_cm3": 7.82, "r²SCAN_permittivity_at_Γ_as_a_median_of_three_cells": {"static": 22.33, "optical": 4.35}, "gap_at_Γ_eV": {"r²SCAN": 3.74, "r²SCAN+rVV10": 3.73, "PBEsol": 3.27, "HSE06": 4.81, "DD-PBE0": 5.39}}, "definitions": "A cell's barrier is the highest top on the lowest chain of hops found that takes the guest from its lowest site to a site at least 10 Å away, and counts from the lowest site. The search, in r²SCAN, pulled the guest from the low sites in many directions, ran elastic bands between some of them, converged the saddles that mattered, and relaxed to both sides of each. The other methods were run only at the first site and r²SCAN's one or two highest tops, so they can miss their own highest. It's that atom's own barrier, with no field and no other defect. The charge is the whole cell's, and the barrier has no correction for its images. The film's strain energy is that of its atoms as they stand, with the guest taken away, over the untouched film. Its lasting change compares the last site with the first, each emptied and relaxed. Two of the film's atoms count as bonded up to 0.33 Å over their covalent radii's sum, unless both are Si, Ge, B or P and they share two or more N, O or C neighbours. A bond is listed as broken or made only if their distance also changes by over 0.5 Å, and a metal's contacts with metals, Si or Ge aren't listed.", "this_charge's_mean_energy_over_the_stablest_at_mid-gap_eV": {"r²SCAN": 0.0, "HSE06": 0.09}, "mean_barrier_eV": {"r²SCAN": 2.13, "r²SCAN+rVV10": 2.13, "PBEsol": 1.96, "HSE06": 2.23, "DD-PBE0": 2.2}, "methods_spread_percent_of_r²SCAN's": 13, "methods_agree_on_the_cells'_order": true, "rates": {"about": "log₁₀ of the rate a second of such a move, from each method's mean barrier, with an assumed prefactor of 10¹³ a second, no field, and the film and the charge unchanged. An error of 0.2 eV is 1.5 powers of ten at 400 °C.", "100 °C": {"r²SCAN": -15.8, "r²SCAN+rVV10": -15.8, "PBEsol": -13.5, "HSE06": -17.1, "DD-PBE0": -16.7, "r²SCAN's_slowest_and_fastest_cells": [-16.4, -14.7]}, "400 °C": {"r²SCAN": -2.9, "r²SCAN+rVV10": -2.9, "PBEsol": -1.7, "HSE06": -3.7, "DD-PBE0": -3.5, "r²SCAN's_slowest_and_fastest_cells": [-3.3, -2.3]}}, "by_cell": {"cell 1": {"search": "204 pulls and 13 bands met 96 sites and 23 converged saddles, in 7,683 force calls, of which the last 3,882 gained little or nothing.", "barrier_eV": {"r²SCAN": 2.05, "r²SCAN+rVV10": 2.04, "PBEsol": 1.94, "HSE06": 2.15, "DD-PBE0": 2.13}, "r²SCAN": {"lowest_site": {"film's_bonds_changed": "none", "neighbours_Å": "O 1.87, O 1.87, O 1.90, O 1.90", "guest's_Bader_charge_e": 1.84, "cell's_moment_μB": 5.0, "guest's_Hirshfeld_moment_μB": 4.04, "lowest_empty_level": {"over_the_film's_valence_edge_eV": 1.84, "share_on_the_guest": 0.79}, "film's_strain_energy_eV": 3.79, "atoms_within_3.6_Å_of_the_guest_xyz": "O -1.35 0.93 0.90; O -0.31 -1.81 -0.34; O 1.77 0.51 0.46; O -0.44 1.14 -1.46; O 0.46 -0.07 2.76; Ta -1.66 2.56 -0.42; O 2.01 0.30 -2.33; O 0.23 3.12 0.08; Ta -1.33 0.40 2.81; O -0.55 -0.95 -3.04; Ta -1.26 -2.26 -2.02; Ta 3.12 0.59 -0.95; Ta 0.25 0.95 -3.28; O -2.41 -1.06 2.20; Ta 2.44 0.33 2.47"}, "highest_top": {"distance_from_the_lowest_site_Å": 5.5, "film's_bonds_changed_since_then": {"broken": {"Ta–O": 1}, "made": {"Ta–O": 1}}, "neighbours_Å": "O 1.89, O 1.94, O 2.07, O 2.31, O 2.34, O 2.46", "guest's_Bader_charge_e": 1.8, "cell's_moment_μB": 5.0, "guest's_Hirshfeld_moment_μB": 4.06, "lowest_empty_level": {"over_the_film's_valence_edge_eV": 1.28, "share_on_the_guest": 0.83}, "film's_strain_energy_eV": 5.42, "atoms_within_3.6_Å_of_the_guest_xyz": "O 0.20 -1.82 -0.46; O 0.25 0.95 1.67; O -0.90 0.01 -1.86; O 0.49 1.98 -1.09; O -1.83 1.44 0.28; O -1.31 -1.04 1.80; Ta -1.54 1.86 -1.53; O 1.80 -1.16 1.94; Ta 0.17 -0.83 2.86; Ta -0.34 -1.86 -2.39; O -3.08 -0.81 -0.13; Ta -0.92 2.66 1.83; O 1.36 -1.09 -2.99; Ta -3.16 0.04 1.59; O 3.35 0.02 -1.30"}, "hops": [{"top_eV": 1.09, "neighbours_at_the_top_Å": "O 1.81, O 1.83, O 1.85", "next_site_eV": 0.29, "neighbours_there_Å": "O 1.90, O 1.95, O 1.98, O 1.98, O 2.31, O 2.47", "guest_moves_Å": 1.9, "film's_largest_move_Å": 0.5}, {"top_eV": 1.42, "neighbours_at_the_top_Å": "O 1.80, O 1.84, O 1.87, O 2.52", "next_site_eV": 0.69, "neighbours_there_Å": "O 1.84, O 1.88, O 1.90, O 1.95", "guest_moves_Å": 2.6, "film's_largest_move_Å": 0.6}, {"top_eV": 1.33, "neighbours_at_the_top_Å": "O 1.82, O 1.85, O 1.93, O 2.26", "next_site_eV": 0.97, "neighbours_there_Å": "O 1.88, O 1.98, O 2.07, O 2.10, O 2.24", "guest_moves_Å": 2.2, "film's_largest_move_Å": 0.5, "lesser_sites_passed": 1}, {"top_eV": 1.84, "neighbours_at_the_top_Å": "O 1.89, O 1.95, O 2.02, O 2.34", "next_site_eV": 1.11, "neighbours_there_Å": "O 1.82, O 1.95, O 2.03, O 2.08, O 2.43", "guest_moves_Å": 0.8, "film's_largest_move_Å": 1.4}, {"top_eV": 2.05, "neighbours_at_the_top_Å": "O 1.89, O 1.94, O 2.07, O 2.31, O 2.34, O 2.46", "next_site_eV": 1.05, "neighbours_there_Å": "O 1.91, O 2.01, O 2.04, O 2.05, O 2.16", "guest_moves_Å": 4.2, "film's_largest_move_Å": 1.2, "lesser_sites_passed": 1}, {"top_eV": 2.01, "neighbours_at_the_top_Å": "O 1.81, O 1.90, O 1.94", "next_site_eV": 1.83, "neighbours_there_Å": "O 1.81, O 1.90, O 1.94, O 1.96", "guest_moves_Å": 3.1, "film's_largest_move_Å": 1.2, "lesser_sites_passed": 3}], "film's_bonds_changed_at_the_end": {"broken": {"Ta–O": 1}, "made": {"Ta–O": 1}}, "lasting_change_in_the_film_eV": 0.0}}, "cell 2": {"search": "608 pulls and 28 bands met 191 sites and 49 converged saddles, in 19,428 force calls, of which the last 3,981 gained little or nothing. It had gone on from a lower site that was found after it first ended.", "barrier_eV": {"r²SCAN": 2.18, "r²SCAN+rVV10": 2.17, "PBEsol": 1.98, "HSE06": 2.36, "DD-PBE0": 2.32}, "r²SCAN": {"lowest_site": {"film's_bonds_changed": {"broken": {"Ta–O": 6}, "made": {"Ta–O": 6}}, "neighbours_Å": "O 1.96, O 2.01, O 2.04, O 2.05, O 2.20, O 2.23", "guest's_Bader_charge_e": 1.9, "cell's_moment_μB": 5.0, "guest's_Hirshfeld_moment_μB": 4.13, "lowest_empty_level": {"over_the_film's_valence_edge_eV": 1.7, "share_on_the_guest": 0.86}, "film's_strain_energy_eV": 4.33, "atoms_within_3.6_Å_of_the_guest_xyz": "O 0.54 -1.88 0.02; O -1.37 0.53 -1.37; O -1.64 -1.05 0.62; O -0.78 1.28 1.41; O 1.40 0.02 1.70; O 0.64 1.85 -1.07; O 2.96 0.68 -0.60; Ta 0.71 1.74 2.53; Ta -2.47 0.07 2.01; Ta -1.11 2.60 -1.64; Ta -1.44 -2.97 0.14; O 1.89 2.54 1.21; O -0.91 -0.44 3.27"}, "highest_top": {"distance_from_the_lowest_site_Å": 2.9, "film's_bonds_changed_since_then": {"broken": {"Ta–O": 4}, "made": {"Ta–O": 4}}, "neighbours_Å": "O 1.83, O 1.89, O 1.92, O 2.18, O 2.39", "guest's_Bader_charge_e": 1.82, "cell's_moment_μB": 5.0, "guest's_Hirshfeld_moment_μB": 4.04, "highest_filled_level": {"over_the_film's_valence_edge_eV": -0.03, "share_on_the_guest": 0.31}, "lowest_empty_level": {"over_the_film's_valence_edge_eV": 1.27, "share_on_the_guest": 0.81}, "film's_strain_energy_eV": 5.11, "atoms_within_3.6_Å_of_the_guest_xyz": "O -0.52 1.20 1.29; O -0.72 -1.46 0.96; O -0.24 -1.24 -1.45; O 0.57 1.17 -1.75; O 2.22 -0.78 -0.41; O -2.49 0.73 -0.43; Ta 1.77 -0.21 -2.14; Ta -2.48 0.73 1.59; Ta -0.81 -2.86 -0.65; O -0.71 3.07 -0.93; O 1.47 2.64 1.55; Ta -0.26 3.29 1.00; O -1.52 -0.54 3.07"}, "hops": [{"top_eV": 0.99, "top_is": "a site with next to no barrier beside it", "neighbours_at_the_top_Å": "O 1.84, O 1.84, O 1.97, O 2.06", "next_site_eV": 0.5, "neighbours_there_Å": "O 1.82, O 1.96, O 1.96, O 2.03", "guest_moves_Å": 1.5, "film's_largest_move_Å": 1.4, "lesser_sites_passed": 2}, {"top_eV": 2.18, "neighbours_at_the_top_Å": "O 1.83, O 1.89, O 1.92, O 2.18, O 2.39", "next_site_eV": 1.57, "neighbours_there_Å": "O 1.89, O 1.90, O 1.90, O 2.04, O 2.05", "guest_moves_Å": 2.5, "film's_largest_move_Å": 0.9}, {"top_eV": 2.05, "neighbours_at_the_top_Å": "O 1.89, O 1.89, O 1.89, O 2.03, O 2.10", "next_site_eV": 1.08, "neighbours_there_Å": "O 1.95, O 1.95, O 2.00, O 2.06, O 2.17", "guest_moves_Å": 2.5, "film's_largest_move_Å": 1.0, "lesser_sites_passed": 3}, {"top_eV": 1.98, "neighbours_at_the_top_Å": "O 1.85, O 1.90, O 1.96, O 2.40", "next_site_eV": 1.14, "neighbours_there_Å": "O 1.96, O 1.97, O 2.00, O 2.03, O 2.08", "guest_moves_Å": 2.1, "film's_largest_move_Å": 0.4}, {"top_eV": 2.04, "neighbours_at_the_top_Å": "O 1.85, O 1.91, O 1.97, O 2.07", "next_site_eV": 1.55, "neighbours_there_Å": "O 1.79, O 1.89, O 1.98, O 2.05, O 2.36, O 2.41", "guest_moves_Å": 2.5, "film's_largest_move_Å": 1.1, "lesser_sites_passed": 2}], "film's_bonds_changed_at_the_end": {"broken": {"Ta–O": 9}, "made": {"Ta–O": 11}}, "lasting_change_in_the_film_eV": 0.24}}, "cell 3": {"search": "207 pulls and 9 bands met 95 sites and 18 converged saddles, in 6,599 force calls, of which the last 3,789 gained little or nothing.", "barrier_eV": {"r²SCAN": 2.15, "r²SCAN+rVV10": 2.18, "PBEsol": 1.95, "HSE06": 2.18, "DD-PBE0": 2.17}, "r²SCAN": {"lowest_site": {"film's_bonds_changed": "none", "neighbours_Å": "O 1.90, O 1.91, O 1.97, O 2.10, O 2.19, O 2.28", "guest's_Bader_charge_e": 1.9, "cell's_moment_μB": 5.0, "guest's_Hirshfeld_moment_μB": 4.1, "highest_filled_level": {"over_the_film's_valence_edge_eV": -0.35, "share_on_the_guest": 0.24}, "lowest_empty_level": {"over_the_film's_valence_edge_eV": 1.77, "share_on_the_guest": 0.82}, "film's_strain_energy_eV": 3.69, "atoms_within_3.6_Å_of_the_guest_xyz": "O -0.40 -1.61 -0.93; O -0.10 0.93 1.67; O -0.93 0.94 -1.46; O 2.00 -0.57 0.28; O -1.78 -0.87 0.92; O 1.39 1.68 -0.66; O 1.37 -0.42 -2.51; Ta -1.41 -0.18 2.70; Ta 0.63 1.60 -2.58; O 0.09 -1.61 2.66; Ta 2.88 1.41 0.41; Ta -2.44 -2.25 -0.27; Ta 0.55 -2.25 -2.45; O 2.55 1.13 2.25"}, "highest_top": {"distance_from_the_lowest_site_Å": 9.4, "film's_bonds_changed_since_then": {"broken": {"Ta–O": 2}, "made": {"Ta–O": 1}}, "neighbours_Å": "O 1.81, O 1.88, O 1.94, O 2.16", "guest's_Bader_charge_e": 1.79, "cell's_moment_μB": 5.0, "guest's_Hirshfeld_moment_μB": 4.04, "highest_filled_level": {"over_the_film's_valence_edge_eV": -0.2, "share_on_the_guest": 0.3}, "lowest_empty_level": {"over_the_film's_valence_edge_eV": 1.21, "share_on_the_guest": 0.83}, "film's_strain_energy_eV": 4.71, "atoms_within_3.6_Å_of_the_guest_xyz": "O 1.35 0.45 -1.12; O 0.08 0.09 1.87; O -1.71 -0.81 0.45; O -1.21 0.33 -1.76; O 0.67 -2.35 0.88; Ta -1.02 -2.15 1.57; O 0.26 -2.00 -2.07; Ta 0.26 -0.29 -2.95; O 2.85 -0.61 0.76; O 2.00 1.99 1.41; Ta -2.96 -0.48 -1.25; Ta 3.08 1.06 -0.14; Ta 0.56 1.62 2.84; O -0.51 2.94 1.82"}, "hops": [{"top_eV": 1.11, "neighbours_at_the_top_Å": "O 1.87, O 1.88, O 1.89, O 2.10, O 2.46", "next_site_eV": 0.63, "neighbours_there_Å": "O 1.93, O 1.94, O 1.98, O 2.00, O 2.12", "guest_moves_Å": 2.6, "film's_largest_move_Å": 0.7, "lesser_sites_passed": 1}, {"top_eV": 1.91, "neighbours_at_the_top_Å": "O 1.83, O 1.85, O 1.89, O 2.01", "next_site_eV": 1.66, "neighbours_there_Å": "O 1.84, O 1.85, O 1.91, O 1.95", "guest_moves_Å": 2.6, "film's_largest_move_Å": 0.7, "lesser_sites_passed": 1}, {"top_eV": 2.02, "neighbours_at_the_top_Å": "O 1.82, O 1.85, O 2.00, O 2.35, O 2.35", "next_site_eV": 1.76, "neighbours_there_Å": "O 1.82, O 1.88, O 1.94, O 2.10", "guest_moves_Å": 1.2, "film's_largest_move_Å": 0.4}, {"top_eV": 2.09, "neighbours_at_the_top_Å": "O 1.84, O 1.89, O 1.90, O 2.41, O 2.46", "next_site_eV": 1.71, "neighbours_there_Å": "O 1.85, O 1.91, O 1.94, O 1.97", "guest_moves_Å": 1.7, "film's_largest_move_Å": 1.2, "lesser_sites_passed": 1}, {"top_eV": 2.12, "neighbours_at_the_top_Å": "O 1.94, O 1.94, O 2.04, O 2.08, O 2.55", "next_site_eV": 0.84, "neighbours_there_Å": "O 1.90, O 1.94, O 1.95, O 1.98, O 2.09", "guest_moves_Å": 2.6, "film's_largest_move_Å": 0.7, "lesser_sites_passed": 1}, {"top_eV": 2.15, "neighbours_at_the_top_Å": "O 1.81, O 1.88, O 1.94, O 2.16", "next_site_eV": 1.17, "neighbours_there_Å": "O 1.87, O 1.88, O 1.93, O 2.06, O 2.35", "guest_moves_Å": 3.5, "film's_largest_move_Å": 0.9, "lesser_sites_passed": 2}], "film's_bonds_changed_at_the_end": {"broken": {"Ta–O": 2}}, "lasting_change_in_the_film_eV": 0.0}}}, "run_times": ["further relaxations at one charge, in r²SCAN at the searches' cutoff, in our DFT code, 3 runs (106 atoms): 140 to 168 s each on one H100.", "a stretch of the search for hops, in r²SCAN at the searches' cutoff, in our DFT code, 4 runs (106 atoms): 1,359 to 1,875 s each on one H100.", "bands that could complete a lower chain, in r²SCAN at the searches' cutoff, in our DFT code, 3 runs (106 atoms): 29 to 46 s each on one H100.", "single points in r²SCAN, with the search for lower states, in our DFT code, 11 runs (105 to 106 atoms): 129 to 1,382 s each on 8 vCPUs (AMD EPYC 9755).", "single points in r²SCAN, then r²SCAN+rVV10, then PBEsol, with the search for lower states, in our DFT code, 9 runs (106 atoms): 420 to 814 s each on 8 vCPUs (AMD EPYC 9755).", "single points in HSE06, then DD-PBE0, with the search for lower states, in our DFT code, 3 runs (106 atoms): 1,165 to 1,690 s each on 16 vCPUs (AMD EPYC 9755, Intel Xeon 6975P-C).", "single points in HSE06, then DD-PBE0, with the search for lower states, in our DFT code, 6 runs (106 atoms): 32 to 50 s each on one H100.", "relaxations of the film with the guest taken out, in r²SCAN at the searches' cutoff, in our DFT code, 4 runs (105 atoms): 290 to 504 s each on 4 vCPUs (AMD EPYC 9755)."]}